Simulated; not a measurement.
{"formula": "Mg2SiO4", "space_group": "P-3m1", "property": "surface energy and band edges", "of": {"face": "(1 0 -1 0)", "terminations": ["half a plane of Mg, with 2 O at 0.97 Å beneath it as cut", "half a plane of Mg, with 2 O at 0.97 Å beneath it as cut"]}, "method": {"name": "r²SCAN on a slab, with HSE06 for the band edges that are marked so", "program": "dft", "known_error": "In our tests on ten faces, ionisation energies were on average 0.4 eV off in HSE06 and 0.8 in r²SCAN, and up to 1.1 and 1.7 too low (MgO), and seven faces' affinities 0.3 and 0.4 eV off on average, and up to 0.9 and 1.2; the surface energy is untested."}, "notes": ["The band edges are the crystal's own, and leave out the face's states in the gap, which either side may hold.", "The cut leaves half of one plane on each side, and a face that ends in a whole plane can have very different values.", "The cut breaks 21.1 Mg–O (2.05 to 2.21 Å) bonds per nm², for the two new faces together.", "The slab's two sides end in the same planes, but their atoms may lie differently, so its energy and stress are their means, and any pair of numbers has one for each.", "The slab is bare and stoichiometric. A learned potential (PET-OMat) chose its cut and starting positions, from which r²SCAN relaxed it, with its middle held. A reconstruction may have been missed.", "The remaining notes are on the crystal's structure and ground state.", "A real form can lie above another if it is made at high pressure or temperature. DFT can also misrank two forms, as r²SCAN puts rutile above anatase, and hcp Co above bcc.", "The gap in r²SCAN is typically 20 to 30% too narrow, by our tests."], "caution": "Some of these results are doubtful; see the notes after them.", "structure": {"cell": {"a": 5.939, "c": 4.777}, "sites": [["Mg", "1a", 0, 0, 0], ["Mg", "3f", 0.5, 0, 0.5], ["Si", "2d", "1/3", "2/3", 0.073], ["O", "2d", "1/3", "2/3", 0.735], ["O", "6i", 0.1884, 0.8116, 0.2232]], "relaxed_in": "r²SCAN", "starting_structure": "a calculated one from the Materials Project", "slab": {"atoms": 42, "thickness_A": 15.4, "surface_cell": {"a": 4.78, "b": 5.94, "gamma": 90.0}}}, "values": {"mean_surface_energy_J_per_m2": 1.62, "ionisation_energy_eV": [3.61, 5.95], "electron_affinity_eV": [-2.01, 0.33], "ionisation_energy_hse06_eV": [4.36, 6.75], "electron_affinity_hse06_eV": [-2.31, 0.08], "filled_surface_states_above_valence_top_eV": 0.29, "empty_surface_states_below_conduction_bottom_eV": 3.07, "mean_tensile_surface_stress_averaged_over_directions_N_per_m": -1.9, "outer_atoms_move_out_from_slab_middle_A": [{"Mg": -0.07}, {"Mg": -0.66}]}, "ground_state": {"method": "r²SCAN", "program": "dft", "energy_above_hull_meV_per_atom": 66, "magnetic_order": "none"}, "notes_on_the_results": {"notes": ["The lowest of the face's empty states lies only 1.06 eV under the lower of the two vacuum levels. If it's on that side, it may reach well outside the face.", "Another cut of this face gives 1.81 J/m², as the mean of its two sides.", "Another cut of this face gives 1.84 J/m².", "The remaining notes are on the crystal's structure and ground state.", "The crystal lies 66 meV per atom above another structure of this formula, a measured one (COD 9014297) in space group Pnma."]}, "run_times": {"this_property": ["The learned potential PET-OMat, first guess at the structure, which DFT may not use (14 atoms): 6 s on 4 vCPUs (AMD EPYC).", "The learned potential PET-OMat, screening and relaxations of candidate slabs, 4 runs (at most 128 atoms): from 1.9 min (1 face) to 8.7 min (12 faces) on 16 vCPUs (AMD EPYC), summing to 17 min.", "r²SCAN single point, 18 runs: from 12 s (42 atoms, 20 k-points, cell with vacuum) to 5.2 min (98 atoms, 64 k-points, cell with vacuum) on 16 vCPUs (AMD EPYC), summing to 21 min.", "r²SCAN single point, 9 runs: from 10 s (14 atoms, 90 k-points) to 33 s (28 atoms, 20 k-points, cell with vacuum) on 4 vCPUs (AMD EPYC), summing to 2.8 min.", "r²SCAN relaxation in a fixed cell, 8 runs (cell with vacuum): from 12 s (28 atoms, 12 k-points, 5 steps) to 97 s (140 atoms, 6 k-points, 7 steps) on 16 vCPUs (AMD EPYC), summing to 4.4 min.", "r²SCAN single point with band energies, 4 runs (cell with vacuum): from 37 s (42 atoms, 20 k-points, bands at 28 k-points) to 2.9 min (140 atoms, 8 k-points, bands at 18 k-points) on 16 vCPUs (AMD EPYC), summing to 4.9 min.", "r²SCAN single point with band energies, 2 runs (14 atoms, bands at 1 k-point): 5 s (60 k-points) and 6 s (48 k-points) on 4 vCPUs (AMD EPYC).", "HSE06 single point (14 atoms, 48 k-points): 15 s on 16 vCPUs (AMD EPYC).", "HSE06 single point, 4 runs (cell with vacuum): from 1.8 min (28 atoms, 9 k-points) to 28 min (84 atoms, 6 k-points) on 16 vCPUs (AMD EPYC), summing to 38 min.", "Together these used 23 vCPU-hours.", "These runs were for 7 cuts of its faces together."]}}